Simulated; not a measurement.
{"formula": "K2IrAgH6", "space_group": "P-3m1", "property": "refractive index and optical absorption", "method": {"name": "r²SCAN by independent particles, moved to HSE06's gap, without excitons, local fields, phonons or spin–orbit coupling", "program": "dft", "known_error": "In our tests on 54 crystals with direct gaps over 1.2 eV, it missed the refractive index measured below the gap by 3% on average, while Abbe numbers were about a quarter too high, and absorption near the edge was often only half the measured."}, "notes": ["If p, d or f levels of Ir form a band edge, spin–orbit coupling mixes them, which can brighten a weak or forbidden transition, though not one that parity forbids, and can shrink the spread between polarisations.", "If this gap lies between the filled and the empty d levels of Ir, excitations within that shell can absorb light far below it.", "The onsets share the error of HSE06's gap. In our tests on nine compounds of Pd, Pt or Ir without moments, none an oxide, fluoride or chloride, HSE06 missed the measured gap by 0.3 eV on average, either way.", "The remaining notes are on the crystal's structure and ground state.", "The gap in r²SCAN is typically 20 to 30% too narrow, by our tests.", "With spin–orbit coupling a gap in r²SCAN is usually too narrow, so it needn't be nearer the real one than the gap without."], "values": {"refractive_index_at_long_wavelengths": 1.87, "electronic_permittivity": 3.5, "refractive_index_at_589_nm": 1.93, "refractive_index_at_589_nm_by_polarisation": {"across c": 1.84, "along c": 2.09}, "birefringence_at_long_wavelengths": 0.209, "birefringence_at_589_nm": 0.252, "abbe_number": 21, "onset_of_direct_absorption_at_1_per_μm_eV": 4.15, "onset_above_band_gap_eV": 0.33, "onset_of_direct_absorption_at_10_per_μm_eV": 4.3, "direct_absorption_at_589_nm_per_μm": 0, "efficiency_of_an_ideal_solar_cell_0.5_μm_thick_by_direct_absorption_percent": 0.1}, "structure": {"cell": {"a": 5.715, "c": 5.36}, "sites": [["K", "2d", "1/3", "2/3", 0.2127], ["Ir", "1a", 0, 0, 0], ["Ag", "1b", 0, 0, 0.5], ["H", "6i", 0.1415, 0.8585, 0.8271]], "relaxed_in": "r²SCAN", "starting_structure": "a calculated one from the Alexandria database"}, "ground_state": {"method": "r²SCAN", "program": "dft", "energy_above_hull_meV_per_atom": 31, "magnetic_order": "none"}, "notes_on_the_results": {"notes": ["Every transition is moved up by 0.75 eV, which makes the least direct gap 3.82 eV, as in HSE06. That is also its band gap.", "The transition across r²SCAN's least direct gap, at L, is weak: its Kane energy 2|p|²/m is 0.10 eV, as a mean over polarisations (0.15 across c and 0.00 along c). The first transition at that point whose mean Kane energy is 1 eV or more lies 0.53 eV higher.", "Direct absorption that is under 1 per μm, but can still matter in a thick piece, begins at the least direct gap of 3.82 eV.", "Some polarisation reaches 1 per μm at 3.96 eV, and at 4.23 eV all of them do, a spread of 0.27 eV. By axis, it is first reached at 3.96 eV across c and 4.23 eV along c.", "Up to 11 eV, the mean ε₂, smoothed by 0.1 eV, has peaks of 2.4 at 5.4 eV, 4.8 at 6.4 eV and 5.7 at 7.4 eV."]}, "run_times": {"this_property": ["HSE06 single point with band energies (10 atoms, 48 k-points, bands at 1 k-point): 8 s on 16 vCPUs (Intel Xeon).", "r²SCAN single point with independent-particle optics (10 atoms, 150 k-points, 68 bands, k·p interpolation between the k-points): 34 s on 4 vCPUs (Intel Xeon).", "r²SCAN single point with independent-particle optics (10 atoms, 150 k-points, 1 k-point for the optics, 22 empty bands): 12 s on 4 vCPUs (Intel Xeon).", "Together these used 5.2 vCPU-minutes."]}}